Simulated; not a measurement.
{"formula": "Ni2VSn", "space_group": "C2/m", "property": "Bader charges", "method": {"name": "r²SCAN, with Bader's analysis of the density", "program": "our DFT code", "known_error": "In our tests on over 100 crystals, our DFT code's and VASP's mean charges of an element differed by 0.01 e in the median, and by about 0.3 e at most, in perchlorates, where our DFT code's match a calculation with all the electrons."}, "notes": ["A Bader charge is not an oxidation state: in a salt it's usually smaller, and in an alloy it also counts how the atoms share the space.", "Our own script averages the atoms' charges, and gives any maximum of the density on a bond between two like atoms of a non-metal or metalloid to those atoms.", "Electrons between the atoms, as in an electride, count as an atom's unless the density has a maximum there.", "The values leave out spin–orbit coupling.", "The remaining notes are on the crystal's structure and ground state.", "r²SCAN can give a metal moments that are too large, or that the real one lacks, and can choose the wrong order."], "values": {"mean_charges_e": {"Ni": -0.57, "V": 1.03, "Sn": 0.1}, "mean_basin_volumes_Å3": {"Ni": 13.4, "V": 10.6, "Sn": 17.1}}, "structure": {"cell": {"a": 7.55, "b": 4.149, "c": 7.574, "beta": 113.27}, "sites": [["Ni", "4i", 0.1224, 0, 0.3716], ["Ni", "4i", 0.3746, 0, 0.1251], ["V", "4i", 0.2513, 0, 0.7503], ["Sn", "2a", 0, 0, 0], ["Sn", "2d", 0, 0.5, 0.5]], "relaxed_in": "r²SCAN", "starting_structure": "a measured one from the Crystallography Open Database"}, "ground_state": {"method": "r²SCAN", "program": "our DFT code", "energy_above_hull_meV_per_atom": 84, "magnetic_order": "antiferromagnetic"}, "notes_on_the_results": {"notes": ["The remaining notes are on the crystal's structure and ground state.", "The crystal's structure is within 0.1 Å of space group I4/mmm.", "The crystal's relaxation began in space group Fm-3m with 4 atoms in the primitive cell, and didn't keep that symmetry."]}, "run_times": {"this_property": ["Our DFT code, r²SCAN single point with Bader charges, with its SCF unconverged (16 atoms, 1,024 k-points, spin-polarised): 6.0 min on 16 vCPUs (AMD EPYC).", "Our DFT code, r²SCAN single point with Bader charges (16 atoms, 1,024 k-points, spin-polarised): 7.1 min on 32 vCPUs (AMD EPYC).", "Together these used 5.4 vCPU-hours."]}}